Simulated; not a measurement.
{"formula": "Sb2AsSe2", "space_group": "C2/m", "property": "quasiparticle band gap", "method": {"name": "G₀W₀ from HSE06, without phonons or spin–orbit coupling, but for the values that name the coupling", "program": "dft", "known_error": "In our tests on six crystals whose gaps in r²SCAN are too narrow to start from, G₀W₀ from HSE06 without spin–orbit coupling was 0.1 to 0.5 eV wider than the measured gap."}, "notes": ["For the gap with spin–orbit coupling, each band edge is moved as the coupling moves it in r²SCAN.", "The DFT code gives the quasiparticle levels, and our own scripts extrapolate them in plane waves and k-points and interpolate them onto a denser mesh of k-points.", "Coordinates of k are in the reciprocal axes of the conventional cell."], "structure": {"cell": {"a": 11.144, "b": 4.035, "c": 12.978, "beta": 114.29}, "sites": [["Sb", "4i", 0.0875, 0, 0.3982], ["Sb", "4i", 0.288, 0, 0.837], ["As", "4i", 0.1145, 0, 0.0117], ["Se", "4i", 0.328, 0, 0.4207], ["Se", "4i", 0.4805, 0, 0.77]], "relaxed_in": "r²SCAN+rVV10", "starting_structure": "a calculated one, made by putting other elements into a structure from the Materials Project or the Crystallography Open Database and relaxing it with the learned potential PET-OMat"}, "values": {"band_gap_eV": 0.44, "gap_type": "indirect", "valence_top_at": "zone-boundary point k = (1, 0, 0)", "conduction_bottom_at": "zone-boundary point k = (1, 0, −0.5)", "least_direct_gap_eV": 0.6, "least_direct_gap_at": "near k = (0.95, 0, −0.89)", "numerical_error_eV": 0.06, "quasiparticle_weight_at_valence_top": 0.78, "quasiparticle_weight_at_conduction_bottom": 0.79, "gap_between_the_same_states_in_HSE06_eV": 0.32, "gap_between_the_same_states_with_bare_exchange_eV": 3.9, "band_gap_with_spin_orbit_eV": 0.44, "least_direct_gap_with_spin_orbit_eV": 0.59}, "ground_state": {"method": "r²SCAN+rVV10", "program": "dft", "energy_above_hull_meV_per_atom": 0, "band_gap_eV": 0.11, "band_gap_with_spin_orbit_eV": 0.1, "magnetic_order": "none"}, "notes_on_the_results": {"notes": ["At their nearest, the two edges' k-points lie 0.27 Å⁻¹ apart.", "On 72 k-points, with the screening and the empty bands cut off at 100 eV, G₀W₀'s gap is an unconverged 0.42 eV. Extrapolating the mesh, from 25 and 72 points, changes that by −0.01 eV. Extrapolating the basis, by runs with harder PAW files and cutoffs of up to 260 eV on a coarser mesh, and by a remainder that is fitted to higher cutoffs in small cells, changes it by +0.03 eV. The numerical error is about ±0.06 eV, mostly from the basis.", "Spin–orbit coupling changes r²SCAN's gap by under 0.02 eV.", "With the coupling, r²SCAN's least direct gap is 0.31 eV. Its bands are taken not to be inverted, since the states on the gap's two sides don't exchange their weights on the elements."]}, "run_times": {"this_property": ["G₀W₀@HSE06 quasiparticle energies with their ground state, 5 runs (10 atoms): from 25 s (3 k-points, 739 bands, 105 eV screening cutoff) to 76 s (12 k-points, 681 bands, 100 eV screening cutoff) on 16 vCPUs, summing to 4.1 min.", "G₀W₀@HSE06 quasiparticle energies with their ground state (10 atoms, 3 k-points, 681 bands, 100 eV screening cutoff): 33 s on 4 vCPUs (Intel Xeon).", "G₀W₀@HSE06 quasiparticle energies with their ground state (10 atoms, 72 k-points, 681 bands, 100 eV screening cutoff): 75 s on 60 vCPUs (AMD EPYC).", "r²SCAN+rVV10 single point with band energies, 3 runs (10 atoms, 108 k-points): from 10 s (bands at 2 k-points) to 13 s (bands at 17 k-points) on 4 vCPUs, summing to 35 s.", "r²SCAN single point, 2 runs (10 atoms): 8 s (36 k-points) and 34 s (180 k-points) on 4 vCPUs (Intel Xeon).", "r²SCAN single point with band energies, 6 runs (10 atoms): from 9 s (80 k-points, bands at 8 k-points) to 46 s (108 k-points, bands at 10 k-points) on 4 vCPUs, summing to 2.2 min.", "r²SCAN+SOC single point with band energies (10 atoms, 80 k-points, with a search for the band edges over many further k-points): 84 s on 4 vCPUs (Intel Xeon 6975P-C).", "r²SCAN+SOC single point with band energies (10 atoms, 80 k-points, bands at 8 k-points): 12 s on 16 vCPUs (AMD EPYC).", "Together these used 2.8 vCPU-hours."]}}